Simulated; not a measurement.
{"formula": "Sn2SeBrCl", "space_group": "P2/c", "property": "refractive index and optical absorption", "method": {"name": "r²SCAN+rVV10 by independent particles, moved to HSE06's gap, without excitons, local fields, phonons or spin–orbit coupling", "program": "dft", "known_error": "In our tests on 54 crystals with direct gaps over 1.2 eV, it missed the refractive index measured below the gap by 3% on average, while Abbe numbers were about a quarter too high, and absorption near the edge was often only half the measured."}, "notes": ["The onsets share the error of HSE06's gap. In our tests on 150 semiconductors to which it gave 1 to 4 eV, HSE06 missed the measured gap by 0.3 eV on average, and was up to about 1 eV too narrow in ionic ones."], "caution": "Some of these results are doubtful; see the notes after them.", "structure": {"cell": {"a": 7.096, "b": 6.705, "c": 7.105, "beta": 111.31}, "sites": [["Sn", "4g", 0.2524, 0.3028, 0.0671], ["Se", "2e", 0, 0.4791, 0.25], ["Br", "2f", 0.5, 0.691, 0.25], ["Cl", "2a", 0, 0, 0]], "relaxed_in": "r²SCAN+rVV10", "starting_structure": "a calculated one from the Alexandria database"}, "values": {"refractive_index_at_long_wavelengths": 2.7, "electronic_permittivity": 7.29, "refractive_index_at_589_nm": 3.13, "refractive_index_at_589_nm_by_polarisation": {"along b": 2.83, "at 3° from c": 3.18, "nearly perpendicular to the bc plane": 3.35}, "birefringence_at_long_wavelengths": 0.315, "birefringence_at_589_nm": 0.519, "abbe_number": null, "onset_of_direct_absorption_at_1_per_μm_eV": 1.76, "onset_above_band_gap_eV": 0.39, "onset_of_direct_absorption_at_10_per_μm_eV": 2.55, "direct_absorption_at_589_nm_per_μm": 2.2, "efficiency_of_an_ideal_solar_cell_0.5_μm_thick_by_direct_absorption_percent": 19.9}, "ground_state": {"method": "r²SCAN+rVV10", "program": "dft", "energy_above_hull_meV_per_atom": 100, "magnetic_order": "none"}, "notes_on_the_results": {"notes": ["Every transition is moved up by 0.25 eV, which makes the least direct gap 1.63 eV, as in HSE06. The band gap in HSE06 is 1.38 eV, and without phonons nothing is absorbed between the two.", "The transition across r²SCAN+rVV10's least direct gap, at Γ, is allowed: its Kane energy 2|p|²/m is 3.06 eV, as a mean over polarisations.", "Some polarisation reaches 1 per μm at 1.65 eV, and at 2.47 eV all of them do, a spread of 0.83 eV. The first polarisation lies perpendicular to the bc plane and the last along b, 90° apart.", "Up to 9 eV, the mean ε₂, smoothed by 0.1 eV, has a peak of 11 at 3.8 eV.", "Light of 589 nm lies above the direct gap, so the index there is the real part of a complex one, which we haven't tested and which can change fast with the wavelength. The mean index rises by 0.6592 from 656 to 486 nm, for an Abbe number of 3.2, which doesn't count, since the crystal absorbs at or near those wavelengths.", "Sunlight (AM1.5G) offers 33.7 mA/cm² above the band gap of 1.38 eV, of which a film 500 nm thick on a mirror, with no reflection at its front, absorbs 20.3 by direct transitions. With only the radiative loss of a perfect absorber with that gap, a film's efficiency would be 19.9%.", "The remaining notes are on the crystal's structure and ground state.", "At its size, the gap in r²SCAN+rVV10 is typically 20 to 40% too narrow, by our tests, and can be under half the real one."]}, "run_times": {"this_property": ["HSE06 single point with band energies (10 atoms, 48 k-points, bands at 5 k-points): 18 s on 16 vCPUs (AMD EPYC).", "r²SCAN+rVV10 single point with independent-particle optics (10 atoms, 64 k-points, 113 bands, k·p interpolation between the k-points): 35 s on 4 vCPUs (AMD EPYC).", "r²SCAN+rVV10 single point with independent-particle optics (10 atoms, 64 k-points, 1 k-point for the optics, 17 empty bands): 20 s on 4 vCPUs (AMD EPYC).", "Together these used 8.5 vCPU-minutes."]}}